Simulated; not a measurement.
{"fragment": "RhCl(CO)2", "formula": "RhC2O2Cl", "covered_by": "Si*, 20 in the cell, or 12.6 a nm²", "face": "MnP-type RhSi(011)", "about": "Part of a network of reactions for the thermal atomic layer deposition of RhSi on itself. The slab was cut from the crystal at rev-vdW-DF2's lattice (a = 5.570, b = 3.107, c = 6.393 Å), and is 7.0 Å thick, with its lowest 50% of atoms held and Si outermost. In rev-vdW-DF2 it had the lowest surface energy of 38 endings of 9 low-index faces that aren't polar, each in its smallest cell, at chemical potentials midway between those of the film's equilibria with its two neighbouring solids. In rev-vdW-DF2's tests of this slab with Cl, CO and an adatom, a finer k-mesh than the energies' moved an energy of adsorption by up to 0.02 eV (1.2%), and more held layers by 0.05 eV (3.8%), where the percentages are of those energies' mean size. The film is taken to be this form of the crystal, though it may grow in another, or be amorphous.", "method": "Plane-wave PAW DFT in our DFT code. rev-vdW-DF2 made the structures and vibrations, from starts that learned potentials proposed, and r²SCAN+rVV10, optB88-vdW and RPBE are single points on those structures. optB88-vdW is close kin to rev-vdW-DF2, so their agreement shows little. RPBE has no dispersion, so it binds large fragments too weakly, to the slab and to each other. A star marks what is adsorbed. Energies are electronic, with no zero-point energy unless they say so. PET-MAD ran with D3 dispersion. The slab is Rh48Si48, with its lowest 48 atoms held, in a cell of 1.58 nm² by 25 Å, with a dipole correction. Its k-mesh is 2×2 shifted for structures and 2×2 shifted for energies, which are extrapolated from a Gaussian smearing of 0.2 eV. Each energy had a search for lower electronic states. rev-vdW-DF2's also tested for a magnet, and the other methods have spin only where it found one. In a bond or a structure the slab's atoms are marked (s) and the layer's (l), and z is from the slab's highest atom under the layer alone. Atoms count as bonded within 1.22 times the sum of their covalent radii plus 0.1 Å, and hollows of different stacking aren't told apart. Wavenumbers are with the slab held still, so by the reduced mass the stretch of a bond to one of its atoms is too low, by up to about half where that atom is much the lighter. The layer is held still too, so the stretch of a heavy atom's bond to one of its light atoms can be several times too low. The layer serves as the surface. Its atoms stay near their places in the lowest arrangement found in which all touch the slab, and none of the slab's moves by over about 1.8 Å. Each energy is taken against that layer alone. Whatever the equation names is added to the whole layer. Whether such a layer would form, or last at a process's temperature, isn't tested here.", "the_layer_alone_in_rev-vdW-DF2": {"copies_by_their_bonds": {"Si to 2 Rh and 1 Si": 8, "Si to 1 Rh and 1 Si": 7, "Si to 1 Si": 3, "Si to 2 Rh": 1, "Si to 1 Rh and 2 Si": 1}, "contacts_of_bonding_length_between_copies": {"Si–Si": 27}}, "known_errors": ["Against 9 binding energies of H, O and small molecules on Ru, Rh and Ir, derived from measurements, the mean absolute error was 0.33 eV (29% of the mean size) in rev-vdW-DF2, 0.49 (43%) in r²SCAN+rVV10, 0.33 (29%) in optB88-vdW and 0.29 (25%) in RPBE. In rev-vdW-DF2, all of them were too strong. RPBE's error is mostly that of NH₃ and two alkanes, which it binds too weakly or not at all. In rev-vdW-DF2, 7 differences between them of over 0.2 eV (0.61 on average) were 25% off, and 100% had the right sign. So rev-vdW-DF2 missed our pass mark (0.2 eV and 25%, with differences under 50% off and 85% right in sign). Trends between faces are barely tested. No measured case had a halogen, a precursor or a large ligand, or was on Mo or a compound.", "In all 26 whole reactions that were checked against tabulated enthalpies (of metal halides, carbonyls and RuO₄), all four methods put the way from the gaseous precursor to the film too far uphill, by a mean 1.6 to 1.9 eV a molecule (47% to 57% of the mean size). Their spread doesn't show this error, and how it's shared among the steps is unknown.", "That check is of clean faces. Among spectators only two values were checked, water's binding among O on Ru and CO's barrier to burning among O on Rh (with 0.44 of a layer, against the measured 0.5), and the mean absolute error was 0.18 eV (20% of the mean size) in rev-vdW-DF2, 0.33 (37%) in r²SCAN+rVV10, 0.18 (21%) in optB88-vdW and 0.27 (30%) in RPBE. These are too few for a pass.", "A lower arrangement may exist. A fragment that is no step's reactant has seldom had such a start.", "Of 161 random states and tops on covered faces, a search twice as long from another seed found one lower by over 0.1 eV for 29 (18%), by 1.12 eV at most, and only a higher one for 25. It found one for 1 of the 2 that had none.", "In 14 random cases with no spin in the narrower cells, VASP's r²SCAN+rVV10 gave the saddles' heights over their two ends within 0.008 eV of this program's on average (1.0% of their mean size), and 0.04 eV at worst."], "search": "The learned potential PET-MAD relaxed 112 starts, and then 96 changes to the lowest. The starts brought the free molecule down onto the layer, and as that could bond its centre to the surface, 72 more were docked. Another learned potential relaxed the lowest again, with more starts. DFT relaxed 5 of the proposed structures.", "reaction": "RhCl(CO)2(g) → RhCl(CO)2*", "its_energy_eV": {"covered": {"rev-vdW-DF2": -3.08, "r²SCAN+rVV10": -3.55, "optB88-vdW": -3.05, "RPBE": -1.77, "range": "1.78 eV, 62% of their mean size (0.50 eV without RPBE)", "signs": "agree"}, "clean": {"rev-vdW-DF2": -3.52, "r²SCAN+rVV10": -3.83, "optB88-vdW": -3.46, "RPBE": -2.0}}, "rise_from_the_clean_face_eV": {"rev-vdW-DF2": 0.44, "r²SCAN+rVV10": 0.28, "optB88-vdW": 0.4, "RPBE": 0.23, "range": "0.21 eV, 62% of their mean size (0.16 eV without RPBE)", "signs": "agree"}, "in_rev-vdW-DF2": {"bonded": "Rh to 3 Si; Cl to 1 Si", "bonded_on_the_clean_face": "Rh to 4 Rh and 2 Si; C to 1 Rh (×2); Cl to 1 Si", "bonds_to_the_slab_Å": {"Rh1–Si(l)": [2.37, 2.45], "Rh1–Si(s)": [2.67], "Cl6–Si(l)": [2.17]}, "own_bonds_Å": {"Rh1–C2": 1.93, "C2–O3": 1.15, "Rh1–C4": 1.92, "C4–O5": 1.15, "Rh1–Cl6": 2.72}, "bader_charge_e": -1.04, "bader_charges_e": {"Rh1": -0.04, "C2": 0.97, "O3": -1.11, "C4": 0.95, "O5": -1.12, "Cl6": -0.69}, "work_function_eV": {"the_layer_alone": 4.66, "with_it": 4.72}, "structure_Å": "Rh1 0.00 0.00 2.72; C2 -0.72 -0.85 4.29; O3 -1.07 -1.45 5.22; C4 1.67 0.61 3.44; O5 2.63 0.99 3.95; Cl6 -0.89 2.55 3.00; Si(s) -0.15 -0.10 0.06; Si(l) 1.47 -1.31 1.40; Si(l) -2.13 -0.46 1.60; Si(l) -0.85 3.21 0.93"}, "doubts": ["Some of these results are doubtful; see the notes after them."], "notes_on_the_results": {"doubts": ["RhCl(CO)2* moves an atom of the slab or the layer by 1.34 Å, so it doesn't simply lie on the face as that was cut.", "In rev-vdW-DF2 1 of 5 starts of RhCl(CO)2* didn't stay as they were. The lowest of those became Rh(CO)2* + Cl*, 0.06 eV above the given state, which may be short-lived.", "On PET-MAD 23 of 112 starts of RhCl(CO)2* broke up, so it may split as it lands. Its state is only the lowest that stayed whole.", "On PET-MAD 30 of 112 starts of RhCl(CO)2* on the clean face broke up, so it may split as it lands. Its state is only the lowest that stayed whole."]}, "run_times": ["a search for a fragment's layers with the learned potential PET-MAD (132 atoms): 6,828 s on 16 vCPUs (AMD EPYC).", "anneals by molecular dynamics, and relaxations with a learned potential, and not DFT (116 atoms): 104 s on one shared H100.", "relaxations with a learned potential, and not DFT, 2 runs (116 to 122 atoms): 1 to 28 s each on one shared H100.", "rev-vdW-DF2 relaxation of a slab in our DFT code, 10 runs (116 to 122 atoms): 104 to 954 s each on 16 vCPUs (AMD EPYC, Intel Xeon).", "rev-vdW-DF2 single point on a slab in our DFT code, with a search for lower electronic states, 5 runs (116 to 122 atoms): 42 to 395 s each on 16 vCPUs (AMD EPYC, Intel Xeon).", "a search for a fragment's poses with the learned potential PET-MAD (122 atoms): 1,352 s on 16 vCPUs (AMD EPYC).", "r²SCAN+rVV10 single point on a slab in our DFT code, with a search for lower electronic states, 2 runs (116 to 122 atoms): 189 to 243 s each on 16 vCPUs (AMD EPYC).", "optB88-vdW single point on a slab in our DFT code, with a search for lower electronic states, 2 runs (116 to 122 atoms): 49 to 93 s each on 16 vCPUs (AMD EPYC, Intel Xeon).", "RPBE single point on a slab in our DFT code, with a search for lower electronic states, 2 runs (116 to 122 atoms): 36 to 44 s each on 16 vCPUs (AMD EPYC, Intel Xeon).", "rev-vdW-DF2 force constants of an adsorbate by finite differences in our DFT code (122 atoms): 828 s on 16 vCPUs (AMD EPYC)."]}